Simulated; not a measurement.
{"series": "A free film of a compound in the phase monoclinic (P2₁/c) with (111) faces, 5 layers of cations thick, in a 1×2 cell, at its crystal's own lattice, bare", "what_changes": "the compound", "about": "These values are gathered from the members' own records, and the series may have further members that aren't given here. A pair of members is compared in the methods that have both. The methods disagree on it if two put it in opposite orders, each by more than any stated margin, and it's otherwise too close to tell if one is within that margin. Signs are counted likewise. A percentage is null where the mean size is within the margin. Agreement between methods doesn't show that they're right.", "quantities": [{"quantity": "the mean surface energy of its two faces, in J/m²", "methods_and_checks": ["Single points, in VASP unless another code is named, on r²SCAN+rVV10 structures that the learned potential PET-MAD searched, at 0 K with static nuclei. One-shot HSE06 is HSE06's energy and levels on r²SCAN+rVV10's orbitals, without self-consistency. r²SCAN+rVV10's bare surface energies, as means over Wulff shapes, against 17 measured on oxides, nearly all by calorimetry on powders: 28% off on average (our mark is 25%), and 7 are too large in size; the changes between them are 79% off (mark 50%), and 37 of 49 go the right way. This missed our marks. The measurements disagree too: monoclinic ZrO2 has 3.45 J/m² by its heat of solution (Radha et al., 2009), and 1.93 by that of adsorbing water (Drazin and Castro, 2015). r²SCAN+rVV10's shifts of the outer atoms, against 18 from diffraction on TiO2, Al2O3, MgO and ZnO: 64% off on average (our mark is 40%), and 12 are too large in size; 16 of 18 have the right sign. This missed our marks. A search with twice the effort, from another seed, found a lower form, by over 0.02 J/m², in 0 of 40 bare films that keep their phase. The largest gain was 0.00 J/m², or 0% of their mean surface energy. The records give the forms so found, but a film with no such start may have missed as much."], "members": [{"member": "HfO2", "r²SCAN+rVV10": 1.729, "r²SCAN": 1.486, "PBEsol": 1.401, "LDA": 1.644, "one-shot HSE06": 1.35}, {"member": "ZrO2", "r²SCAN+rVV10": 1.564, "r²SCAN": 1.34, "PBEsol": 1.282, "LDA": 1.518, "one-shot HSE06": 1.242}, {"member": "Hf0.5Zr0.5O2", "r²SCAN+rVV10": 1.643, "r²SCAN": 1.41, "PBEsol": 1.339, "LDA": 1.579, "one-shot HSE06": 1.293}], "agreement": {"margin": 0.02, "all methods": {"on_each_member's_sign": {"agree": 3, "disagree": 0}, "on_each_pair's_order": {"agree": 3, "disagree": 0}}, "r²SCAN against r²SCAN+rVV10": {"on_each_member's_sign": {"agree": 3, "disagree": 0}, "on_each_pair's_order": {"agree": 3, "disagree": 0}, "mean_difference": -0.233, "mean_absolute_difference_as_percent_of_the_mean_size": 14.2, "mean_absolute_difference_in_changes_between_members_as_percent_of_their_mean_size": 11.5}, "PBEsol against r²SCAN+rVV10": {"on_each_member's_sign": {"agree": 3, "disagree": 0}, "on_each_pair's_order": {"agree": 3, "disagree": 0}, "mean_difference": -0.305, "mean_absolute_difference_as_percent_of_the_mean_size": 18.5, "mean_absolute_difference_in_changes_between_members_as_percent_of_their_mean_size": 27.9}, "LDA against r²SCAN+rVV10": {"on_each_member's_sign": {"agree": 3, "disagree": 0}, "on_each_pair's_order": {"agree": 3, "disagree": 0}, "mean_difference": -0.065, "mean_absolute_difference_as_percent_of_the_mean_size": 4.0, "mean_absolute_difference_in_changes_between_members_as_percent_of_their_mean_size": 23.6}, "one-shot HSE06 against r²SCAN+rVV10": {"on_each_member's_sign": {"agree": 3, "disagree": 0}, "on_each_pair's_order": {"agree": 3, "disagree": 0}, "mean_difference": -0.35, "mean_absolute_difference_as_percent_of_the_mean_size": 21.3, "mean_absolute_difference_in_changes_between_members_as_percent_of_their_mean_size": 34.5}}}, {"quantity": "the film's energy over the compound's usual crystal, in meV per cation", "methods_and_checks": ["Single points, in VASP unless another code is named, on r²SCAN+rVV10 structures that the learned potential PET-MAD searched, at 0 K with static nuclei. One-shot HSE06 is HSE06's energy and levels on r²SCAN+rVV10's orbitals, without self-consistency. r²SCAN+rVV10's bare surface energies, as means over Wulff shapes, against 17 measured on oxides, nearly all by calorimetry on powders: 28% off on average (our mark is 25%), and 7 are too large in size; the changes between them are 79% off (mark 50%), and 37 of 49 go the right way. This missed our marks. The measurements disagree too: monoclinic ZrO2 has 3.45 J/m² by its heat of solution (Radha et al., 2009), and 1.93 by that of adsorbing water (Drazin and Castro, 2015). r²SCAN+rVV10's shifts of the outer atoms, against 18 from diffraction on TiO2, Al2O3, MgO and ZnO: 64% off on average (our mark is 40%), and 12 are too large in size; 16 of 18 have the right sign. This missed our marks. A search with twice the effort, from another seed, found a lower form, by over 0.02 J/m², in 0 of 40 bare films that keep their phase. The largest gain was 0.00 J/m², or 0% of their mean surface energy. The records give the forms so found, but a film with no such start may have missed as much."], "members": [{"member": "HfO2", "r²SCAN+rVV10": 524.5, "r²SCAN": 450.8, "PBEsol": 424.9, "LDA": 498.7, "one-shot HSE06": 409.5}, {"member": "ZrO2", "r²SCAN+rVV10": 482.2, "r²SCAN": 413.3, "PBEsol": 395.5, "LDA": 468.3, "one-shot HSE06": 383.0}, {"member": "Hf0.5Zr0.5O2", "r²SCAN+rVV10": 502.4, "r²SCAN": 431.1, "PBEsol": 409.5, "LDA": 482.7, "one-shot HSE06": 395.5}], "agreement": {"margin": 3.0, "all methods": {"on_each_member's_sign": {"agree": 3, "disagree": 0}, "on_each_pair's_order": {"agree": 3, "disagree": 0}}, "r²SCAN against r²SCAN+rVV10": {"on_each_member's_sign": {"agree": 3, "disagree": 0}, "on_each_pair's_order": {"agree": 3, "disagree": 0}, "mean_difference": -71.3, "mean_absolute_difference_as_percent_of_the_mean_size": 14.2, "mean_absolute_difference_in_changes_between_members_as_percent_of_their_mean_size": 11.3}, "PBEsol against r²SCAN+rVV10": {"on_each_member's_sign": {"agree": 3, "disagree": 0}, "on_each_pair's_order": {"agree": 3, "disagree": 0}, "mean_difference": -93.1, "mean_absolute_difference_as_percent_of_the_mean_size": 18.5, "mean_absolute_difference_in_changes_between_members_as_percent_of_their_mean_size": 30.5}, "LDA against r²SCAN+rVV10": {"on_each_member's_sign": {"agree": 3, "disagree": 0}, "on_each_pair's_order": {"agree": 3, "disagree": 0}, "mean_difference": -19.8, "mean_absolute_difference_as_percent_of_the_mean_size": 3.9, "mean_absolute_difference_in_changes_between_members_as_percent_of_their_mean_size": 28.1}, "one-shot HSE06 against r²SCAN+rVV10": {"on_each_member's_sign": {"agree": 3, "disagree": 0}, "on_each_pair's_order": {"agree": 3, "disagree": 0}, "mean_difference": -107.0, "mean_absolute_difference_as_percent_of_the_mean_size": 21.3, "mean_absolute_difference_in_changes_between_members_as_percent_of_their_mean_size": 37.4}}}, {"quantity": "the film's gap, in eV", "methods_and_checks": ["Single points, in VASP unless another code is named, on r²SCAN+rVV10 structures that the learned potential PET-MAD searched, at 0 K with static nuclei. One-shot HSE06 is HSE06's energy and levels on r²SCAN+rVV10's orbitals, without self-consistency. The crystals' ionisation energies in HSE06, one-shot or self-consistent, against 9 from photoemission on oxides and GaN: 7% off on average (our mark is 10%), and 3 are too large in size; the changes between them are 71% off (mark 50%), and 24 of 27 go the right way. This missed our marks. A search with twice the effort, from another seed, found a lower form, by over 0.02 J/m², in 0 of 40 bare films that keep their phase. The largest gain was 0.00 J/m², or 0% of their mean surface energy. The records give the forms so found, but a film with no such start may have missed as much. One-shot gaps are wider than self-consistent ones by 10% in TiO2, 32% in CeO2, and within 5% of them in our other compounds that had both."], "members": [{"member": "HfO2", "r²SCAN+rVV10": 4.54, "one-shot HSE06": 5.76}, {"member": "ZrO2", "r²SCAN+rVV10": 4.23, "one-shot HSE06": 5.42}, {"member": "Hf0.5Zr0.5O2", "r²SCAN+rVV10": 4.26, "one-shot HSE06": 5.46}], "agreement": {"margin": 0.05, "one-shot HSE06 against r²SCAN+rVV10": {"on_each_member's_sign": {"agree": 3, "disagree": 0}, "on_each_pair's_order": {"agree": 2, "disagree": 0, "too_close_to_tell": 1}, "mean_difference": 1.2, "mean_absolute_difference_as_percent_of_the_mean_size": 27.7, "mean_absolute_difference_in_changes_between_members_as_percent_of_their_mean_size": 9.7}}}, {"quantity": "the crystal's ionisation energy through the film's faces, as their mean, in eV", "methods_and_checks": ["Single points, in VASP unless another code is named, on r²SCAN+rVV10 structures that the learned potential PET-MAD searched, at 0 K with static nuclei. One-shot HSE06 is HSE06's energy and levels on r²SCAN+rVV10's orbitals, without self-consistency. The crystals' ionisation energies in HSE06, one-shot or self-consistent, against 9 from photoemission on oxides and GaN: 7% off on average (our mark is 10%), and 3 are too large in size; the changes between them are 71% off (mark 50%), and 24 of 27 go the right way. This missed our marks. A search with twice the effort, from another seed, found a lower form, by over 0.02 J/m², in 0 of 40 bare films that keep their phase. The largest gain was 0.00 J/m², or 0% of their mean surface energy. The records give the forms so found, but a film with no such start may have missed as much. One-shot gaps are wider than self-consistent ones by 10% in TiO2, 32% in CeO2, and within 5% of them in our other compounds that had both."], "members": [{"member": "HfO2", "r²SCAN+rVV10": 7.37, "one-shot HSE06": 8.1}, {"member": "ZrO2", "r²SCAN+rVV10": 7.2, "one-shot HSE06": 7.93}, {"member": "Hf0.5Zr0.5O2", "r²SCAN+rVV10": 7.28, "one-shot HSE06": 8.01}], "agreement": {"margin": 0.05, "one-shot HSE06 against r²SCAN+rVV10": {"on_each_member's_sign": {"agree": 3, "disagree": 0}, "on_each_pair's_order": {"agree": 3, "disagree": 0}, "mean_difference": 0.73, "mean_absolute_difference_as_percent_of_the_mean_size": 10.0, "mean_absolute_difference_in_changes_between_members_as_percent_of_their_mean_size": 0.0}}}, {"quantity": "the mean surface stress, in N/m", "methods_and_checks": ["Single points, in VASP unless another code is named, on r²SCAN+rVV10 structures that the learned potential PET-MAD searched, at 0 K with static nuclei. One-shot HSE06 is HSE06's energy and levels on r²SCAN+rVV10's orbitals, without self-consistency. It hasn't been checked against measurements. A search with twice the effort, from another seed, found a lower form, by over 0.02 J/m², in 0 of 40 bare films that keep their phase. The largest gain was 0.00 J/m², or 0% of their mean surface energy. The records give the forms so found, but a film with no such start may have missed as much."], "members": [{"member": "HfO2", "r²SCAN+rVV10": 3.49}, {"member": "ZrO2", "r²SCAN+rVV10": 3.1}, {"member": "Hf0.5Zr0.5O2", "r²SCAN+rVV10": 3.27}]}]}